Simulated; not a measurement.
{"formula": "GdNi2O4", "space_group": "Fd-3m", "property": "electric field gradients and quadrupole couplings", "method": {"name": "r²SCAN+U (U = 2.4 eV on Ni)", "program": "our DFT code", "known_error": "In our tests on 74 crystals, none a known magnet or with a U, 83 quadrupole couplings lay typically 10% from the measured ones, but small ones can be far off, and in four salts with nearly degenerate d orbitals Fe's Mössbauer splittings were mostly 1.6 to 3 times too large."}, "notes": ["The gradients are for atoms at rest. Vzz is the tensor's principal value of largest size. A coupling is the size of eQVzz/h, for the isotope's tabulated quadrupole moment Q (Stone, IAEA, INDC(NDS)-0833, 2021).", "Spin–orbit coupling is left out, which can move the gradients at and beside Gd. In our tests it moved some heavy elements' by next to nothing, and Bi's in Bi₂Se₃ by over half.", "The gradient at Ni is less sure than the known error says. In our repeats of gradients over 0.3 × 10²¹ V/m² that passed our other checks, our DFT code's and VASP's sizes differed by over a quarter at 17 of 48 sites of Ni and 12 of 44 of Ir, against 4% of all others.", "The gradients are those of the magnetic state, whose order, uneven filling of the orbitals or slight distortion can give a site a gradient or an asymmetry that the structure's symmetry forbids. Where it makes a site's atoms differ, the largest is given. An NQR line leaves out the hyperfine field of that order, which would split it.", "The remaining notes are on the crystal's structure and ground state.", "r²SCAN+U can choose the wrong magnetic order, or give one to a crystal that really has none."], "caution": "Some of these results are doubtful; see the notes after them.", "values": {"sites": {"Gd": {"Vzz_1e21_V_per_m2": 0.0}, "Ni": {"Vzz_1e21_V_per_m2": -0.67, "asymmetry": 0.0, "isotope": "61Ni", "quadrupole_coupling_size_MHz": 2.63, "highest_NQR_line_MHz": 1.32}, "O": {"Vzz_1e21_V_per_m2": -6.06, "asymmetry": 0.0, "Vzz_axis": "along ⟨111⟩ (towards a neighbouring Gd)", "isotope": "17O", "quadrupole_coupling_size_MHz": 3.75, "highest_NQR_line_MHz": 1.12}}}, "structure": {"origin_choice": 2, "cell": {"a": 8.724}, "sites": [["Gd", "8a", 0.125, 0.125, 0.125], ["Ni", "16d", 0.5, 0.5, 0.5], ["O", "32e", 0.2673, 0.2673, 0.2673]], "relaxed_in": "r²SCAN+U (U = 2.4 eV on Ni)", "starting_structure": "a calculated one from the Open Quantum Materials Database"}, "ground_state": {"method": "r²SCAN+U", "program": "our DFT code", "energy_above_hull_meV_per_atom": 192, "magnetic_order": "ferromagnetic"}, "notes_on_the_results": {"notes": ["Among the atoms of O, Vzz lies along 4 different directions.", "By Löwdin's projections, O's p orbital along the axis of Vzz holds 1.73 electrons, and the two across it 1.66 each on average. These counts move charge from anions to cations, so they compare only between sites with like neighbours, and to about 0.03 electron. In our tests an imbalance of under 0.2 electron followed the gradient poorly.", "At Ni, a coarser mesh of k-points may change the gradient by up to a quarter, or by 0.04 × 10²¹ V/m² where it is small.", "The remaining notes are on the crystal's structure and ground state.", "Another structure of this formula, one built by analogy with a form of GdPd₂O₄, in space group P-1, lies 68 meV per atom below the crystal.", "The electrons with a U may settle in several states, and this is the lowest that a search found in this cell.", "The crystal comes out as a metal with its U, which suits insulators: a U favours moments, and an order of charges or orbitals that would open a gap can be missed."]}, "run_times": {"this_property": ["Our DFT code, r²SCAN+U single point with electric field gradients (14 atoms, 11×11×11 k-mesh, spin-polarised): 20 s on 16 vCPUs (AMD EPYC).", "Our DFT code, r²SCAN+U single point with electric field gradients (14 atoms, 8×8×8 k-mesh, spin-polarised): 45 s on 4 vCPUs (AMD EPYC).", "Our DFT code, r²SCAN+U single point (14 atoms, 8×8×8 k-mesh, spin-polarised): 39 s on 4 vCPUs (AMD EPYC).", "Together these used 11 vCPU-minutes."]}}